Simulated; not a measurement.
{"formula": "Tl2EuCl8", "space_group": "P2/c", "property": "magnetic ground state among collinear orders", "method": {"name": "r²SCAN+rVV10", "program": "dft", "known_error": "On compounds whose moments are Eu's in our tests, it told rightly whether a magnet has a net moment or is an antiferromagnet in 40 of 65, gave a net moment to 25 of the 51 antiferromagnets, and gave moments to all 6 that have no magnetic order. Its competing phases and elements may have used any of our builds. Put on one zero, their energies agreed within 0.13 meV per atom in nine of ten, but about one magnetic run in fifty ended in another state."}, "notes": ["The moments are spins alone, and a site's is that within a sphere whose radius is about 0.4 of its atom's shortest bond.", "The values with spin–orbit coupling rest on a further run, with no atom moved and the spins started along c. All the others leave it out.", "r²SCAN can make the volume of a compound of divalent Eu 5% too small.", "Going by its formulas, the lowest mixture of competing phases holds more trivalent Eu than the crystal does. r²SCAN binds that ion too weakly, and so puts the crystal too low against that mixture, by up to about 30 meV per atom."], "caution": "Some of these results are doubtful; see the notes after them.", "values": {"magnetic_order": "antiferromagnetic", "kind_of_order_is_decided_in_this_method": false, "net_moment_μB_per_formula_unit": 0.0, "site_moments_μB": {"Eu": [6.62, -6.62]}, "with_spin_orbit": {"sizes_of_spin_moments_μB": {"Eu": 6.59}}, "without_it_on_the_same_k_points": {"sizes_of_spin_moments_μB": {"Eu": 6.62}}, "list_of_orders": [{"order": "the ground state's order (spins opposed in none of the Eu–Eu pairs at 6.67 Å, none at 6.97 Å and all at 7.16 Å)", "energy_meV_per_magnetic_atom": -4.6}, {"order": "spins opposed in all of the Eu–Eu pairs at 6.67 Å, none at 6.97 Å and all at 7.16 Å", "energy_meV_per_magnetic_atom": -3.9}, {"order": "spins opposed in all of the Eu–Eu pairs at 6.67 Å, all at 6.97 Å and all at 7.16 Å", "energy_meV_per_magnetic_atom": -3.8}, {"order": "spins opposed in all of the Eu–Eu pairs at 6.67 Å, all at 6.97 Å and half at 7.16 Å", "energy_meV_per_magnetic_atom": -3.8}, {"order": "parallel spins", "energy_meV_per_magnetic_atom": 0}]}, "structure": {"cell": {"a": 6.674, "b": 6.967, "c": 13.274, "beta": 105.75}, "sites": [["Tl", "4g", 0.2276, 0.177, 0.4843], ["Eu", "2e", 0, 0.6937, 0.25], ["Cl", "4g", 0.1452, 0.0332, 0.136], ["Cl", "4g", 0.2064, 0.4518, 0.607], ["Cl", "4g", 0.2754, 0.6302, 0.8348], ["Cl", "4g", 0.348, 0.1506, 0.9097]], "relaxed_in": "r²SCAN+rVV10", "starting_structure": "a guess, made by putting other elements into another crystal's structure, and relaxing or resizing it with learned potentials"}, "ground_state": {"method": "r²SCAN+rVV10", "program": "dft", "energy_above_hull_meV_per_atom": 68}, "notes_on_the_results": {"notes": ["By their coarse meshes of k-points, the list's energies can be several meV off.", "The crystal's relaxation moved far from the starting structure.", "The crystal's strongest bonds, judged by their lengths, formed layers before its relaxation, and now form a three-dimensional network.", "The magnetic order is undecided, since the lowest states are too close to rank with confidence. One of them has a net moment of 6.9 μB per formula unit, and the values are for another. Spins are parallel out to 6.97 Å, and opposed in all of the Eu–Eu pairs at 7.16 Å and in all at 7.89 Å. The spins form alternating (001) layers, 6.4 Å apart. With its spins parallel, the net moment is 6.88 μB per formula unit, which counts the spin outside the spheres too.", "This is the lowest state found from 17 collinear starts. The list's distances and energies, per Eu, are from rougher runs with fewer k-points, on the structure relaxed from parallel spins. With the full k-points, and relaxed only where that promised a gain, this state lies 3.8 meV per Eu below parallel spins. Relaxing this order promised next to no gain, so its structure is the one to which the parallel start relaxed. The list leaves out further states, from −3.7 up.", "r²SCAN puts europium's filled 4f states too high, which often closes a gap. In that functional the crystal's electrons nearly fill whole bands, so the real one may well be a semiconductor.", "Spin–orbit coupling takes the ground state's density of states at the Fermi level from 0.40 to 0.68 per eV per atom. So large a change may come from a sharp peak, and is then unreliable.", "r²SCAN+rVV10 can choose the wrong magnetic order in a metal."]}}